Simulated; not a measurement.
{"material": "amorphous Hf₈₂Sc₁₃Mg₅ oxide", "family": "amorphous high-κ oxides", "design": {"base": "Hf", "second": "Sc", "second_percent": 13, "third": "Mg", "third_percent": 5, "fourth": null, "fourth_percent": 0, "nitrogen": 0}, "nominal_atomic_percent": {"Hf": 28.42, "Mg": 1.73, "O": 65.34, "Sc": 4.51}, "method": "One cell of this glass, which learned potentials quenched from the melt and DFT then relaxed. One cell's values scatter about the glass's. Springs kept the hot anions from pairing. So fast a quench leaves more disorder than a real glass has, and the composition may really crystallise or unmix. VASP then calculated the cells in r²SCAN+rVV10 at one k-point, without spin. A cell counts as relaxed if no force is over 0.15 eV/Å. A learned potential proposes how the ions follow a strain or a field, and directions in which it slides are pinned. That can leave one cell's modulus a fifth too high. The moduli are Voigt's averages, an upper bound. Neighbours are counted within 1.32 times the cation's usual distance to its three nearest anions, and their means are over the cations. The mean bond length averages each kind of bond's median. The formation energy is from the elements' crystals and molecules, whose runs had their own cutoff and k-meshes, with no correction. The electrons' responses are plain r²SCAN's. The spectrum is of independent electrons on a finer mesh, with the empty bands raised by HSE06's shift. Tauc's line is fitted where α is 30,000 to 200,000 per cm, and no gap is given where it ends well below the cells' lowest transitions. The index is at 633 nm, from ε∞ in a finite field, with that spectrum's dispersion.", "check_against_measurements": {"summary": "Against measurements on dense films and bulk glasses of oxides and oxynitrides, this method's mean error, and its root-mean-square error in a change, were: density 1% low and 5% (45 cases); Young's modulus 18% low and 21% (29 cases); index 1% high and 3% (34 cases); dielectric constant κ 3% low and 37% (76 cases); Tauc gap 13% low and 23% (31 cases, and 1 with no value). Over amorphous materials of all sorts, they were 1% high and 2% for 50 bond lengths, and 1% high and 13% for 53 coordination numbers. No formation energy or thermal conductivity was compared.", "properties": {"density": {"bar": "met", "least_change_taken_as_resolved": "12%"}, "Young's modulus": {"bar": "missed, with an error in a change of 21% (23% among films), against a bar of 11% and 64% for predicting no change", "least_change_taken_as_resolved": "26%"}, "refractive index": {"bar": "missed, with an error in a change of 4.1% among films, against a bar of 3.5% and 19% for predicting no change", "least_change_taken_as_resolved": "7%"}, "dielectric constant κ": {"bar": "missed, with an error in a change of 37% (45% among films), against a bar of 15% and 90% for predicting no change", "least_change_taken_as_resolved": "57%"}, "Tauc gap": {"bar": "missed, with an error in a change of 23%, against a bar of 9% and 39% for predicting no change", "least_change_taken_as_resolved": "26%"}, "mean bond length": {"bar": "missed, with an error in a change of 2.7% among films, against a bar of 2% and 22% for predicting no change", "least_change_taken_as_resolved": "4%"}, "mean coordination number": {"bar": "missed, with an error in a change of 13% (15% among films), against a bar of 10% and 69% for predicting no change", "least_change_taken_as_resolved": "17%"}}}, "atoms_in_the_cell": {"Hf": 28, "Mg": 2, "O": 64, "Sc": 4}, "density_g_per_cm3": 8.633, "youngs_modulus_gpa": 136.973, "mean_coordination": 6.147, "mean_bond_length_angstrom": 2.101, "formation_energy_ev_per_atom": -3.703, "bulk_modulus_gpa": 129.57, "shear_modulus_gpa": 51.734, "failures": [], "structure_from_the_learned_potential": {"cubic_cell_side_angstrom": 10.668, "positions_angstrom": {"Hf": [[4.172, 5.182, 3.478], [9.819, 5.828, 4.053], [3.618, 4.435, 0.347], [7.714, 4.146, 8.538], [5.318, 7.348, 0.073], [6.398, 5.916, 5.65], [4.209, 4.959, 7.842], [5.458, 8.517, 7.474], [3.55, 10.284, 10.163], [10.528, 9.871, 9.237], [0.23, 1.819, 7.635], [7.329, 7.596, 2.916], [5.055, 1.584, 7.977], [3.011, 8.628, 2.457], [5.909, 2.097, 0.75], [0.419, 7.298, 0.921], [8.044, 4.608, 1.09], [10.291, 2.006, 4.321], [8.036, 0.418, 2.522], [8.458, 7.228, 9.831], [9.034, 7.506, 6.671], [7.935, 0.52, 6.753], [9.138, 1.775, 10.335], [0.822, 3.958, 1.884], [2.879, 2.92, 5.533], [5.286, 10.59, 4.482], [2.544, 10.252, 6.398], [2.446, 7.42, 9.096]], "Mg": [[6.551, 2.782, 3.8], [3.267, 1.536, 2.502]], "O": [[1.583, 4.273, 10.564], [0.411, 1.222, 9.661], [4.032, 6.057, 9.608], [8.485, 2.177, 3.371], [0.638, 6.727, 9.572], [8.974, 5.905, 8.199], [10.656, 3.959, 3.971], [2.534, 8.371, 7.297], [6.966, 9.538, 3.404], [1.41, 3.373, 7.45], [1.355, 1.5, 5.55], [6.177, 10.441, 7.529], [4.199, 3.173, 6.978], [2.696, 4.542, 2.216], [9.241, 7.8, 3.522], [6.817, 1.086, 5.16], [9.665, 3.301, 8.711], [3.329, 0.373, 8.239], [0.425, 5.913, 2.436], [2.559, 0.132, 1.132], [5.803, 6.834, 3.907], [7.152, 7.619, 0.974], [2.261, 5.798, 7.773], [8.959, 0.561, 8.599], [4.552, 8.919, 1.084], [6.477, 3.663, 1.921], [6.599, 7.812, 9.123], [3.211, 7.068, 3.685], [7.474, 0.787, 0.637], [5.961, 1.18, 2.651], [0.727, 10.48, 7.424], [9.686, 3.348, 0.999], [6.259, 4.971, 7.451], [10.028, 0.106, 3.57], [9.45, 6.038, 0.494], [3.664, 10.374, 3.353], [5.137, 0.871, 9.913], [9.769, 8.634, 0.132], [2.452, 7.39, 0.729], [1.702, 9.299, 9.736], [4.019, 1.026, 5.83], [4.27, 8.571, 9.254], [9.323, 8.461, 8.367], [4.799, 5.798, 1.421], [9.448, 1.869, 6.163], [0.096, 7.033, 5.539], [7.045, 7.792, 6.422], [5.756, 4.374, 4.604], [3.972, 2.586, 1.031], [9.084, 9.495, 5.94], [2.963, 4.992, 5.217], [4.667, 3.561, 9.382], [0.952, 8.828, 2.37], [1.14, 2.029, 2.654], [4.612, 6.68, 6.671], [8.165, 5.582, 2.883], [7.183, 5.461, 10.102], [1.804, 9.065, 4.933], [7.481, 3.037, 10.259], [3.805, 2.9, 3.829], [6.989, 2.298, 7.705], [4.546, 9.222, 5.765], [8.419, 5.749, 5.567], [9.698, 0.424, 1.067]], "Sc": [[10.544, 9.041, 4.479], [0.602, 4.797, 8.761], [2.507, 7.051, 5.711], [0.717, 0.153, 1.889]]}}, "structure_relaxed_by_dft": {"cubic_cell_side_angstrom": 10.633, "positions_angstrom": {"Hf": [[4.188, 5.151, 3.447], [9.8, 5.8, 4.062], [3.585, 4.422, 0.33], [7.672, 4.143, 8.509], [5.313, 7.309, 0.059], [6.367, 5.904, 5.646], [4.156, 4.937, 7.788], [5.403, 8.491, 7.448], [3.552, 10.258, 10.132], [10.495, 9.841, 9.21], [0.238, 1.811, 7.613], [7.311, 7.555, 2.913], [5.04, 1.585, 7.952], [3.009, 8.586, 2.455], [5.888, 2.093, 0.757], [0.41, 7.274, 0.93], [8.003, 4.592, 1.093], [10.265, 1.991, 4.304], [8.025, 0.406, 2.515], [8.432, 7.216, 9.804], [8.99, 7.491, 6.654], [7.915, 0.521, 6.733], [9.103, 1.78, 10.303], [0.815, 3.952, 1.879], [2.881, 2.9, 5.499], [5.288, 10.55, 4.44], [2.555, 10.228, 6.364], [2.432, 7.402, 9.077]], "Mg": [[6.53, 2.764, 3.802], [3.249, 1.531, 2.489]], "O": [[1.547, 4.288, 10.524], [0.417, 1.223, 9.638], [4.016, 6.03, 9.558], [8.465, 2.173, 3.348], [0.601, 6.744, 9.527], [8.945, 5.887, 8.175], [0.009, 3.944, 3.983], [2.595, 8.36, 7.284], [6.948, 9.495, 3.407], [1.418, 3.37, 7.42], [1.348, 1.48, 5.532], [6.154, 10.406, 7.491], [4.202, 3.155, 6.937], [2.689, 4.521, 2.205], [9.224, 7.77, 3.499], [6.801, 1.096, 5.137], [9.63, 3.296, 8.679], [3.319, 0.373, 8.206], [0.419, 5.889, 2.436], [2.564, 0.129, 1.135], [5.777, 6.794, 3.883], [7.144, 7.594, 0.973], [2.221, 5.806, 7.741], [8.942, 0.572, 8.562], [4.552, 8.873, 1.103], [6.434, 3.656, 1.941], [6.576, 7.779, 9.074], [3.202, 7.022, 3.674], [7.452, 0.788, 0.632], [5.94, 1.158, 2.645], [0.73, 10.432, 7.402], [9.645, 3.331, 1.011], [6.213, 4.961, 7.44], [9.992, 0.097, 3.546], [9.42, 6.0, 0.488], [3.633, 10.338, 3.357], [5.135, 0.865, 9.885], [9.727, 8.608, 0.149], [2.444, 7.34, 0.724], [1.699, 9.271, 9.727], [4.011, 1.027, 5.792], [4.262, 8.541, 9.248], [9.268, 8.456, 8.344], [4.787, 5.765, 1.403], [9.416, 1.867, 6.141], [0.092, 7.018, 5.532], [7.005, 7.78, 6.399], [5.749, 4.351, 4.61], [3.944, 2.569, 1.008], [9.044, 9.473, 5.914], [2.985, 4.967, 5.233], [4.637, 3.541, 9.331], [0.951, 8.792, 2.369], [1.134, 2.018, 2.648], [4.583, 6.662, 6.64], [8.152, 5.556, 2.884], [7.133, 5.459, 10.076], [1.811, 9.015, 4.918], [7.439, 3.038, 10.231], [3.819, 2.895, 3.795], [6.97, 2.301, 7.68], [4.53, 9.188, 5.72], [8.382, 5.732, 5.558], [9.668, 0.408, 1.044]], "Sc": [[10.518, 9.002, 4.462], [0.56, 4.814, 8.722], [2.511, 7.029, 5.699], [0.721, 0.146, 1.869]]}}, "run_times": ["melt and quench on the learned potential PET-MAD-S 1.6 (with VASP's single points, to correct its pressure), 6 runs (98 to 101 atoms): 6,081 to 11,548 s each on 4 vCPUs (AMD EPYC, Intel Xeon).", "r²SCAN+rVV10 relaxation in VASP, 6 runs (98 to 101 atoms): 305 to 1,332 s each on 16 vCPUs (AMD EPYC, Intel Xeon).", "r²SCAN response to a field in VASP, 4 runs (98 to 101 atoms): 1,447 to 3,135 s each on 16 vCPUs (AMD EPYC).", "r²SCAN+rVV10 force constants in VASP, 4 runs (98 to 101 atoms): 906 to 1,687 s each on 16 vCPUs (AMD EPYC, Intel Xeon).", "r²SCAN+rVV10 elastic constants in VASP, 5 runs (98 to 101 atoms): 1,322 to 1,988 s each on 16 vCPUs (AMD EPYC, Intel Xeon).", "HSE06 levels in VASP, 4 runs (98 to 101 atoms): 251 to 564 s each on 16 vCPUs (AMD EPYC, Intel Xeon).", "r²SCAN optical spectrum in VASP, 4 runs (98 to 101 atoms): 690 to 1,319 s each on 16 vCPUs (AMD EPYC, Intel Xeon).", "r²SCAN+rVV10 elastic constants in VASP, with no result: 1,731 s on 16 vCPUs (AMD EPYC)."]}